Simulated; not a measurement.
{"material": "amorphous In₀.₇Lu₀.₃O₀.₉₁N₀.₃₉ on GaN", "family": "amorphous insulators on GaN and silicon carbide", "design": {"channel": "GaN", "host": "In", "guest": "Lu", "share": 0.3, "nitrogen": 0.3}, "what": "one periodic stack of amorphous In₀.₇Lu₀.₃O₀.₉₁N₀.₃₉ and GaN(0001), with two interfaces", "formula": "Ga120In37Lu16H18N143O54", "method": "Quenched from the melt with the learned potential PET-MAD, and partly relaxed in r²SCAN with the channel's inner planes held. The barriers use this stack's line-up, HSE06 edges for the channel, and dielectric-dependent PBE0 edges for the vibrating glass. The channel is two mirrored halves, whose backs are capped with hydrogen and face each other across a gap.", "check_against_measurements": {"summary": "Barriers for holes were compared with 18 photoemission values from three groups, mostly of simple oxides on GaN. A change of insulator within one group's values was 0.63 eV off, against 1.03 eV for predicting no change, but among the metal oxides alone it was hardly better than predicting no change. Barriers for electrons failed the same check (1.6 eV off, no better than no change), and oxynitrides, the interface's own dipole and the other properties are unchecked.", "properties": {"barrier for holes": {"bar": "missed, with an error in a change of 0.63 eV, where 0.5 was allowed and predicting no change gives 1.03", "least_change_taken_as_resolved": "0.65 eV"}}, "failed": {"barrier for electrons": "an error in a change of 1.63 eV, against a bar of 0.50 and 1.60 for predicting no change"}}, "known_limit": "Against 12 measured cases on GaN and SiC, ten of this method's conduction edges were within about 0.8 eV, as often high as low. MgO's was about 3 eV too low, and that of an oxide of Al and Ti 1.5 eV too high. So a change in the barrier for electrons between insulators was no better than predicting none.", "caveats": ["By our own rule, a cell is partly crystallised if its cations' strongest Bragg peak is over half a perfect crystal's. Glassy ones have 0.15 to 0.4 of it, and some lie between.", "The hybrid's gaps of these glasses can miss those of real films by about 2 eV either way. Silica's is 9.9 eV against a measured 8.9 (Afanas'ev and Stesmans, 2000), and MgO's barriers on GaN are 2.3 eV for holes and 0.1 for electrons, against a measured 1.2 and 2.8 (Supardan and colleagues, 2019)."], "quench_ps": 13.8, "partly_crystallised": false, "strongest_bragg_peak_of_the_cations": 0.214, "barriers_ev": {"electrons": -0.84, "holes": -0.313}, "r2scan_gap_at_one_k_point_ev": 1.032, "largest_force_left_ev_angstrom": 0.528, "structure_from_learned_potential": {"lattice_angstrom": [[9.567, 5.524, 0.0], [-9.567, 5.524, 0.0], [0.0, 0.0, 48.345]], "sites_fractional": [["Ga", 0.0037, 0.5017, 0.5786], ["Ga", 0.1708, 0.8364, 0.5783], ["Ga", 0.003, 0.0015, 0.5815], ["Ga", 0.1714, 0.3348, 0.5793], ["Ga", 0.339, 0.6673, 0.5815], ["Ga", 0.3365, 0.1664, 0.5788], ["Ga", 0.5035, 0.5018, 0.5788], ["Ga", 0.6706, 0.835, 0.5815], ["Ga", 0.5036, 0.0014, 0.5808], ["Ga", 0.6723, 0.3328, 0.5806], ["Ga", 0.836, 0.6676, 0.579], ["Ga", 0.8351, 0.1649, 0.5808], ["N", 0.1723, 0.6684, 0.5669], ["N", 0.3387, 0.0017, 0.5664], ["N", 0.1698, 0.1674, 0.5668], ["N", 0.3365, 0.5011, 0.5666], ["N", 0.5043, 0.8349, 0.5678], ["N", 0.5044, 0.3346, 0.567], ["N", 0.6695, 0.6693, 0.567], ["N", 0.8354, 0.9999, 0.5674], ["N", 0.6702, 0.1657, 0.567], ["N", 0.8364, 0.501, 0.5665], ["N", 0.0025, 0.8349, 0.5666], ["N", 0.0019, 0.3323, 0.5673], ["Ga", 0.1679, 0.6668, 0.5265], ["Ga", 0.3345, 0.0003, 0.5262], ["Ga", 0.1665, 0.1663, 0.5266], ["Ga", 0.3336, 0.5004, 0.5264], ["Ga", 0.5008, 0.8336, 0.5272], ["Ga", 0.5009, 0.3335, 0.5266], ["Ga", 0.6672, 0.6678, 0.5265], ["Ga", 0.8335, 0.9998, 0.5271], ["Ga", 0.667, 0.1663, 0.5268], ["Ga", 0.8335, 0.5, 0.5264], ["Ga", 0.0001, 0.8339, 0.5265], ["Ga", 0.9997, 0.3325, 0.5267], ["N", 0.0, 0.5, 0.5134], ["N", 0.1667, 0.8333, 0.5134], ["N", 0.0, 0.0, 0.5134], ["N", 0.1667, 0.3333, 0.5134], ["N", 0.3333, 0.6667, 0.5134], ["N", 0.3333, 0.1667, 0.5134], ["N", 0.5, 0.5, 0.5134], ["N", 0.6667, 0.8333, 0.5134], ["N", 0.5, 0.0, 0.5134], ["N", 0.6667, 0.3333, 0.5134], ["N", 0.8333, 0.6667, 0.5134], ["N", 0.8333, 0.1667, 0.5134], ["Ga", 0.0, 0.5, 0.4729], ["Ga", 0.1667, 0.8333, 0.4729], ["Ga", 0.0, 0.0, 0.4729], ["Ga", 0.1667, 0.3333, 0.4729], ["Ga", 0.3333, 0.6667, 0.4729], ["Ga", 0.3333, 0.1667, 0.4729], ["Ga", 0.5, 0.5, 0.4729], ["Ga", 0.6667, 0.8333, 0.4729], ["Ga", 0.5, 0.0, 0.4729], ["Ga", 0.6667, 0.3333, 0.4729], ["Ga", 0.8333, 0.6667, 0.4729], ["Ga", 0.8333, 0.1667, 0.4729], ["N", 0.1667, 0.6667, 0.4597], ["N", 0.3333, 1.0, 0.4597], ["N", 0.1667, 0.1667, 0.4597], ["N", 0.3333, 0.5, 0.4597], ["N", 0.5, 0.8333, 0.4597], ["N", 0.5, 0.3333, 0.4597], ["N", 0.6667, 0.6667, 0.4597], ["N", 0.8333, 1.0, 0.4597], ["N", 0.6667, 0.1667, 0.4597], ["N", 0.8333, 0.5, 0.4597], ["N", 0.0, 0.8333, 0.4597], ["N", 1.0, 0.3333, 0.4597], ["Ga", 0.1667, 0.6667, 0.4192], ["Ga", 0.3333, 1.0, 0.4192], ["Ga", 0.1667, 0.1667, 0.4192], ["Ga", 0.3333, 0.5, 0.4192], ["Ga", 0.5, 0.8333, 0.4192], ["Ga", 0.5, 0.3333, 0.4192], ["Ga", 0.6667, 0.6667, 0.4192], ["Ga", 0.8333, 1.0, 0.4192], ["Ga", 0.6667, 0.1667, 0.4192], ["Ga", 0.8333, 0.5, 0.4192], ["Ga", 0.0, 0.8333, 0.4192], ["Ga", 1.0, 0.3333, 0.4192], ["N", 0.0, 0.5, 0.406], ["N", 0.1667, 0.8333, 0.406], ["N", 0.0, 0.0, 0.406], ["N", 0.1667, 0.3333, 0.406], ["N", 0.3333, 0.6667, 0.406], ["N", 0.3333, 0.1667, 0.406], ["N", 0.5, 0.5, 0.406], ["N", 0.6667, 0.8333, 0.406], ["N", 0.5, 0.0, 0.406], ["N", 0.6667, 0.3333, 0.406], ["N", 0.8333, 0.6667, 0.406], ["N", 0.8333, 0.1667, 0.406], ["Ga", 0.0, 0.5, 0.3655], ["Ga", 0.1667, 0.8333, 0.3655], ["Ga", 0.0, 0.0, 0.3655], ["Ga", 0.1667, 0.3333, 0.3655], ["Ga", 0.3333, 0.6667, 0.3655], ["Ga", 0.3333, 0.1667, 0.3655], ["Ga", 0.5, 0.5, 0.3655], ["Ga", 0.6667, 0.8333, 0.3655], ["Ga", 0.5, 0.0, 0.3655], ["Ga", 0.6667, 0.3333, 0.3655], ["Ga", 0.8333, 0.6667, 0.3655], ["Ga", 0.8333, 0.1667, 0.3655], ["N", 0.1667, 0.6667, 0.3522], ["N", 0.3333, 1.0, 0.3522], ["N", 0.1667, 0.1667, 0.3522], ["N", 0.3333, 0.5, 0.3522], ["N", 0.5, 0.8333, 0.3522], ["N", 0.5, 0.3333, 0.3522], ["N", 0.6667, 0.6667, 0.3522], ["N", 0.8333, 1.0, 0.3522], ["N", 0.6667, 0.1667, 0.3522], ["N", 0.8333, 0.5, 0.3522], ["N", 0.0, 0.8333, 0.3522], ["N", 1.0, 0.3333, 0.3522], ["H", 0.3333, 1.0, 0.3311], ["H", 0.1667, 0.1667, 0.3311], ["H", 0.3333, 0.5, 0.3311], ["H", 0.5, 0.8333, 0.3311], ["H", 0.6667, 0.6667, 0.3311], ["H", 0.6667, 0.1667, 0.3311], ["H", 0.8333, 0.5, 0.3311], ["H", 0.0, 0.8333, 0.3311], ["H", 1.0, 0.3333, 0.3311], ["Ga", 0.9956, 0.5022, 0.0084], ["Ga", 0.1629, 0.8333, 0.0014], ["Ga", 0.9964, 0.9951, 0.9964], ["Ga", 0.1556, 0.3314, 0.9992], ["Ga", 0.3308, 0.6576, 0.0002], ["Ga", 0.3284, 0.1666, 0.9999], ["Ga", 0.5056, 0.493, 0.9976], ["Ga", 0.658, 0.8255, 0.9967], ["Ga", 0.4925, 0.9955, 0.9982], ["Ga", 0.6662, 0.3275, 0.9975], ["Ga", 0.8322, 0.6673, 0.999], ["Ga", 0.8261, 0.1595, 0.0076], ["N", 0.1666, 0.6646, 0.0141], ["N", 0.33, 0.0004, 0.0134], ["N", 0.159, 0.165, 0.0122], ["N", 0.3317, 0.4905, 0.0119], ["N", 0.4937, 0.8299, 0.0126], ["N", 0.5012, 0.3281, 0.0127], ["N", 0.6647, 0.6641, 0.0126], ["N", 0.8292, 0.9935, 0.0123], ["N", 0.6591, 0.1592, 0.0137], ["N", 0.8271, 0.498, 0.0138], ["N", 0.9961, 0.8328, 0.0135], ["N", 0.9922, 0.332, 0.0151], ["Ga", 0.1692, 0.6689, 0.0549], ["Ga", 0.3338, 0.0009, 0.0535], ["Ga", 0.1655, 0.1656, 0.0529], ["Ga", 0.3343, 0.4986, 0.0529], ["Ga", 0.5001, 0.8337, 0.0529], ["Ga", 0.4999, 0.333, 0.0531], ["Ga", 0.666, 0.6663, 0.0529], ["Ga", 0.833, 0.996, 0.0537], ["Ga", 0.6633, 0.1658, 0.0543], ["Ga", 0.8298, 0.5, 0.0545], ["Ga", 0.9992, 0.8335, 0.0535], ["Ga", 0.0009, 0.333, 0.0559], ["N", 0.0, 0.5, 0.067], ["N", 0.1667, 0.8333, 0.067], ["N", 0.0, 0.0, 0.067], ["N", 0.1667, 0.3333, 0.067], ["N", 0.3333, 0.6667, 0.067], ["N", 0.3333, 0.1667, 0.067], ["N", 0.5, 0.5, 0.067], ["N", 0.6667, 0.8333, 0.067], ["N", 0.5, 0.0, 0.067], ["N", 0.6667, 0.3333, 0.067], ["N", 0.8333, 0.6667, 0.067], ["N", 0.8333, 0.1667, 0.067], ["Ga", 0.0, 0.5, 0.1074], ["Ga", 0.1667, 0.8333, 0.1074], ["Ga", 0.0, 0.0, 0.1074], ["Ga", 0.1667, 0.3333, 0.1074], ["Ga", 0.3333, 0.6667, 0.1074], ["Ga", 0.3333, 0.1667, 0.1074], ["Ga", 0.5, 0.5, 0.1074], ["Ga", 0.6667, 0.8333, 0.1074], ["Ga", 0.5, 0.0, 0.1074], ["Ga", 0.6667, 0.3333, 0.1074], ["Ga", 0.8333, 0.6667, 0.1074], ["Ga", 0.8333, 0.1667, 0.1074], ["N", 0.1667, 0.6667, 0.1207], ["N", 0.3333, 1.0, 0.1207], ["N", 0.1667, 0.1667, 0.1207], ["N", 0.3333, 0.5, 0.1207], ["N", 0.5, 0.8333, 0.1207], ["N", 0.5, 0.3333, 0.1207], ["N", 0.6667, 0.6667, 0.1207], ["N", 0.8333, 1.0, 0.1207], ["N", 0.6667, 0.1667, 0.1207], ["N", 0.8333, 0.5, 0.1207], ["N", 0.0, 0.8333, 0.1207], ["N", 1.0, 0.3333, 0.1207], ["Ga", 0.1667, 0.6667, 0.1612], ["Ga", 0.3333, 1.0, 0.1612], ["Ga", 0.1667, 0.1667, 0.1612], ["Ga", 0.3333, 0.5, 0.1612], ["Ga", 0.5, 0.8333, 0.1612], ["Ga", 0.5, 0.3333, 0.1612], ["Ga", 0.6667, 0.6667, 0.1612], ["Ga", 0.8333, 1.0, 0.1612], ["Ga", 0.6667, 0.1667, 0.1612], ["Ga", 0.8333, 0.5, 0.1612], ["Ga", 0.0, 0.8333, 0.1612], ["Ga", 1.0, 0.3333, 0.1612], ["N", 0.0, 0.5, 0.1744], ["N", 0.1667, 0.8333, 0.1744], ["N", 0.0, 0.0, 0.1744], ["N", 0.1667, 0.3333, 0.1744], ["N", 0.3333, 0.6667, 0.1744], ["N", 0.3333, 0.1667, 0.1744], ["N", 0.5, 0.5, 0.1744], ["N", 0.6667, 0.8333, 0.1744], ["N", 0.5, 0.0, 0.1744], ["N", 0.6667, 0.3333, 0.1744], ["N", 0.8333, 0.6667, 0.1744], ["N", 0.8333, 0.1667, 0.1744], ["Ga", 0.0, 0.5, 0.2149], ["Ga", 0.1667, 0.8333, 0.2149], ["Ga", 0.0, 0.0, 0.2149], ["Ga", 0.1667, 0.3333, 0.2149], ["Ga", 0.3333, 0.6667, 0.2149], ["Ga", 0.3333, 0.1667, 0.2149], ["Ga", 0.5, 0.5, 0.2149], ["Ga", 0.6667, 0.8333, 0.2149], ["Ga", 0.5, 0.0, 0.2149], ["Ga", 0.6667, 0.3333, 0.2149], ["Ga", 0.8333, 0.6667, 0.2149], ["Ga", 0.8333, 0.1667, 0.2149], ["N", 0.1667, 0.6667, 0.2281], ["N", 0.3333, 1.0, 0.2281], ["N", 0.1667, 0.1667, 0.2281], ["N", 0.3333, 0.5, 0.2281], ["N", 0.5, 0.8333, 0.2281], ["N", 0.5, 0.3333, 0.2281], ["N", 0.6667, 0.6667, 0.2281], ["N", 0.8333, 1.0, 0.2281], ["N", 0.6667, 0.1667, 0.2281], ["N", 0.8333, 0.5, 0.2281], ["N", 0.0, 0.8333, 0.2281], ["N", 1.0, 0.3333, 0.2281], ["H", 0.3333, 1.0, 0.2492], ["H", 0.1667, 0.1667, 0.2492], ["H", 0.3333, 0.5, 0.2492], ["H", 0.5, 0.8333, 0.2492], ["H", 0.6667, 0.6667, 0.2492], ["H", 0.6667, 0.1667, 0.2492], ["H", 0.8333, 0.5, 0.2492], ["H", 0.0, 0.8333, 0.2492], ["H", 1.0, 0.3333, 0.2492], ["O", 0.0092, 0.5033, 0.6173], ["O", 0.341, 0.0675, 0.7951], ["O", 0.1665, 0.992, 0.6677], ["O", 0.4438, 0.7813, 0.9081], ["In", 0.8843, 0.8822, 0.7555], ["O", 0.8333, 0.6674, 0.6178], ["O", 0.3239, 0.0428, 0.9047], ["O", 0.0901, 0.9713, 0.7476], ["N", 0.822, 0.148, 0.9174], ["N", 0.6375, 0.1461, 0.7564], ["N", 0.099, 0.978, 0.8445], ["Lu", 0.2081, 0.6056, 0.8288], ["In", 0.9511, 0.1293, 0.8857], ["O", 0.591, 0.328, 0.903], ["In", 0.0062, 0.8373, 0.6404], ["N", 0.7281, 0.7298, 0.7314], ["In", 0.0275, 0.0871, 0.8179], ["In", 0.6694, 0.6644, 0.6447], ["N", 0.5116, 0.5585, 0.8961], ["In", 0.2416, 0.1245, 0.8751], ["O", 0.4831, 0.4817, 0.7223], ["In", 0.5316, 0.6945, 0.714], ["Lu", 0.0058, 0.3358, 0.6416], ["O", 0.883, 0.4339, 0.917], ["In", 0.8029, 0.9586, 0.9372], ["N", 0.8012, 0.511, 0.7737], ["O", 0.3587, 0.3123, 0.8529], ["O", 0.6746, 0.8346, 0.6208], ["O", 0.6554, 0.8692, 0.8483], ["O", 0.4646, 0.3343, 0.7724], ["O", 0.5135, 0.6788, 0.67], ["O", 0.6809, 0.1561, 0.8156], ["O", 0.0083, 0.6862, 0.847], ["O", 0.1682, 0.485, 0.673], ["O", 0.1615, 0.8178, 0.9641], ["N", 0.3241, 0.8306, 0.8421], ["O", 0.3682, 0.5525, 0.8382], ["In", 0.8947, 0.2907, 0.8284], ["In", 0.2022, 0.8929, 0.8198], ["Lu", 0.7262, 0.5017, 0.9329], ["Lu", 0.5485, 0.2264, 0.795], ["In", 0.1682, 0.9295, 0.7096], ["O", 0.179, 0.8475, 0.6168], ["O", 0.1891, 0.2385, 0.7922], ["In", 0.7215, 0.0442, 0.7811], ["N", 0.4295, 0.7977, 0.7301], ["O", 0.1775, 0.3402, 0.6181], ["N", 0.3331, 0.3291, 0.667], ["N", 0.6771, 0.3304, 0.6192], ["In", 0.6219, 0.775, 0.8859], ["Lu", 0.39, 0.4188, 0.8097], ["O", 0.0848, 0.3125, 0.963], ["O", 0.4668, 0.9993, 0.9601], ["O", 0.8442, 0.8225, 0.6688], ["O", 0.2732, 0.5353, 0.7871], ["Lu", 0.8298, 0.5303, 0.8235], ["In", 0.5019, 0.8396, 0.6459], ["In", 0.373, 0.7357, 0.7711], ["In", 0.8227, 0.3387, 0.7555], ["In", 0.3449, 0.5072, 0.6447], ["In", 0.1715, 0.163, 0.6413], ["In", 0.179, 0.3178, 0.6963], ["N", 0.6951, 0.316, 0.9597], ["O", 0.5973, 0.3864, 0.8261], ["O", 0.8768, 0.6646, 0.9032], ["In", 0.8212, 0.6699, 0.6997], ["N", 0.0204, 0.7158, 0.7172], ["N", 0.1676, 0.2317, 0.9005], ["O", 0.0153, 0.181, 0.6689], ["In", 0.8838, 0.3041, 0.9477], ["O", 0.87, 0.3629, 0.6699], ["O", 0.5049, 0.0062, 0.6196], ["N", 0.8432, 0.9424, 0.7935], ["O", 0.6657, 0.0084, 0.6674], ["N", 0.9937, 0.9877, 0.9569], ["In", 0.6753, 0.1764, 0.6464], ["In", 0.4724, 0.3139, 0.6989], ["In", 0.0214, 0.6407, 0.7591], ["O", 0.9967, 0.4863, 0.8103], ["O", 0.8241, 0.3912, 0.8589], ["In", 0.3474, 0.8822, 0.8842], ["O", 0.0119, 0.6649, 0.6614], ["Lu", 0.0072, 0.5765, 0.8854], ["O", 0.5075, 0.5066, 0.6179], ["Lu", 0.5462, 0.9664, 0.837], ["N", 0.633, 0.8132, 0.9586], ["O", 0.5376, 0.4923, 0.9596], ["In", 0.7244, 0.2438, 0.8914], ["O", 0.3401, 0.1637, 0.6177], ["O", 0.1529, 0.5245, 0.87], ["O", 0.5569, 0.603, 0.7893], ["O", 0.5412, 0.8629, 0.7964], ["O", 0.192, 0.7512, 0.7861], ["N", 0.0235, 0.4599, 0.738], ["Lu", 0.0147, 0.8116, 0.9355], ["Lu", 0.2859, 0.4414, 0.8758], ["In", 0.4862, 0.0105, 0.7284], ["N", 0.0003, 0.0036, 0.6199], ["In", 0.2716, 0.1581, 0.7601], ["O", 0.7435, 0.6593, 0.8431], ["In", 0.6712, 0.7638, 0.815], ["O", 0.839, 0.1633, 0.6201], ["N", 0.6765, 0.5047, 0.6715], ["In", 0.831, 0.4982, 0.6423], ["Lu", 0.1148, 0.3617, 0.7664], ["O", 0.5613, 0.0604, 0.8753], ["N", 0.3469, 0.6679, 0.6205], ["Lu", 0.0299, 0.5349, 0.6966], ["O", 0.3257, 0.1864, 0.9616], ["In", 0.5106, 0.3382, 0.6387], ["In", 0.9208, 0.8033, 0.8671], ["Lu", 0.4809, 0.6259, 0.9393], ["In", 0.183, 0.6819, 0.6384], ["N", 0.0145, 0.221, 0.8468], ["In", 0.5727, 0.4447, 0.8676], ["O", 0.315, 0.6315, 0.9622], ["O", 0.1631, 0.7558, 0.9099], ["Lu", 0.4732, 0.1681, 0.9373], ["O", 0.1724, 0.2636, 0.7354], ["N", 0.847, 0.9067, 0.8953], ["O", 0.9126, 0.2364, 0.7826], ["O", 0.3275, 0.8363, 0.6669], ["N", 0.3636, 0.1104, 0.7223], ["O", 0.8577, 0.6622, 0.9615], ["In", 0.343, 0.0071, 0.6457], ["Lu", 0.3188, 0.8005, 0.9423], ["In", 0.1515, 0.1843, 0.9421], ["In", 0.6279, 0.5315, 0.7573], ["Lu", 0.8398, 0.999, 0.6496], ["O", 0.5053, 0.1826, 0.6675]]}, "structure_after_r2scan": {"lattice_angstrom": [[9.567, 5.524, 0.0], [-9.567, 5.524, 0.0], [0.0, 0.0, 48.345]], "sites_fractional": [["Ga", 0.0015, 0.5045, 0.5779], ["Ga", 0.1694, 0.8383, 0.5783], ["Ga", 0.0019, 0.005, 0.5819], ["Ga", 0.1712, 0.337, 0.5795], ["Ga", 0.338, 0.67, 0.5822], ["Ga", 0.3362, 0.1713, 0.58], ["Ga", 0.5011, 0.5021, 0.5804], ["Ga", 0.6684, 0.8369, 0.5814], ["Ga", 0.5024, 0.0032, 0.581], ["Ga", 0.6665, 0.3337, 0.5818], ["Ga", 0.8351, 0.6707, 0.5783], ["Ga", 0.8307, 0.165, 0.5805], ["N", 0.1715, 0.6708, 0.5668], ["N", 0.3378, 0.0053, 0.567], ["N", 0.1692, 0.1697, 0.567], ["N", 0.3362, 0.5042, 0.5671], ["N", 0.5026, 0.837, 0.5678], ["N", 0.5021, 0.337, 0.5671], ["N", 0.6664, 0.6701, 0.5673], ["N", 0.8337, 0.0013, 0.5673], ["N", 0.6675, 0.1683, 0.5672], ["N", 0.8326, 0.5015, 0.5666], ["N", 0.0024, 0.8385, 0.5665], ["N", 0.0001, 0.3334, 0.5676], ["Ga", 0.1682, 0.6675, 0.5266], ["Ga", 0.3347, 0.0013, 0.5266], ["Ga", 0.1668, 0.1665, 0.5268], ["Ga", 0.3339, 0.501, 0.5268], ["Ga", 0.5004, 0.8338, 0.5273], ["Ga", 0.5005, 0.3339, 0.5269], ["Ga", 0.6661, 0.6674, 0.5268], ["Ga", 0.8333, 0.9999, 0.5271], ["Ga", 0.6667, 0.1669, 0.527], ["Ga", 0.8324, 0.4996, 0.5265], ["Ga", 0.0003, 0.8346, 0.5265], ["Ga", 0.9997, 0.3325, 0.5268], ["N", 0.0, 0.5, 0.5134], ["N", 0.1667, 0.8333, 0.5134], ["N", 0.0, 0.0, 0.5134], ["N", 0.1667, 0.3333, 0.5134], ["N", 0.3333, 0.6667, 0.5134], ["N", 0.3333, 0.1667, 0.5134], ["N", 0.5, 0.5, 0.5134], ["N", 0.6667, 0.8333, 0.5134], ["N", 0.5, 0.0, 0.5134], ["N", 0.6667, 0.3333, 0.5134], ["N", 0.8333, 0.6667, 0.5134], ["N", 0.8333, 0.1667, 0.5134], ["Ga", 0.0, 0.5, 0.4729], ["Ga", 0.1667, 0.8333, 0.4729], ["Ga", 0.0, 0.0, 0.4729], ["Ga", 0.1667, 0.3333, 0.4729], ["Ga", 0.3333, 0.6667, 0.4729], ["Ga", 0.3333, 0.1667, 0.4729], ["Ga", 0.5, 0.5, 0.4729], ["Ga", 0.6667, 0.8333, 0.4729], ["Ga", 0.5, 0.0, 0.4729], ["Ga", 0.6667, 0.3333, 0.4729], ["Ga", 0.8333, 0.6667, 0.4729], ["Ga", 0.8333, 0.1667, 0.4729], ["N", 0.1667, 0.6667, 0.4597], ["N", 0.3333, 1.0, 0.4597], ["N", 0.1667, 0.1667, 0.4597], ["N", 0.3333, 0.5, 0.4597], ["N", 0.5, 0.8333, 0.4597], ["N", 0.5, 0.3333, 0.4597], ["N", 0.6667, 0.6667, 0.4597], ["N", 0.8333, 1.0, 0.4597], ["N", 0.6667, 0.1667, 0.4597], ["N", 0.8333, 0.5, 0.4597], ["N", 0.0, 0.8333, 0.4597], ["N", 1.0, 0.3333, 0.4597], ["Ga", 0.1667, 0.6667, 0.4192], ["Ga", 0.3333, 1.0, 0.4192], ["Ga", 0.1667, 0.1667, 0.4192], ["Ga", 0.3333, 0.5, 0.4192], ["Ga", 0.5, 0.8333, 0.4192], ["Ga", 0.5, 0.3333, 0.4192], ["Ga", 0.6667, 0.6667, 0.4192], ["Ga", 0.8333, 1.0, 0.4192], ["Ga", 0.6667, 0.1667, 0.4192], ["Ga", 0.8333, 0.5, 0.4192], ["Ga", 0.0, 0.8333, 0.4192], ["Ga", 1.0, 0.3333, 0.4192], ["N", 0.0, 0.5, 0.406], ["N", 0.1667, 0.8333, 0.406], ["N", 0.0, 0.0, 0.406], ["N", 0.1667, 0.3333, 0.406], ["N", 0.3333, 0.6667, 0.406], ["N", 0.3333, 0.1667, 0.406], ["N", 0.5, 0.5, 0.406], ["N", 0.6667, 0.8333, 0.406], ["N", 0.5, 0.0, 0.406], ["N", 0.6667, 0.3333, 0.406], ["N", 0.8333, 0.6667, 0.406], ["N", 0.8333, 0.1667, 0.406], ["Ga", 0.0, 0.5, 0.3655], ["Ga", 0.1667, 0.8333, 0.3655], ["Ga", 0.0, 0.0, 0.3655], ["Ga", 0.1667, 0.3333, 0.3655], ["Ga", 0.3333, 0.6667, 0.3655], ["Ga", 0.3333, 0.1667, 0.3655], ["Ga", 0.5, 0.5, 0.3655], ["Ga", 0.6667, 0.8333, 0.3655], ["Ga", 0.5, 0.0, 0.3655], ["Ga", 0.6667, 0.3333, 0.3655], ["Ga", 0.8333, 0.6667, 0.3655], ["Ga", 0.8333, 0.1667, 0.3655], ["N", 0.1667, 0.6667, 0.3522], ["N", 0.3333, 1.0, 0.3522], ["N", 0.1667, 0.1667, 0.3522], ["N", 0.3333, 0.5, 0.3522], ["N", 0.5, 0.8333, 0.3522], ["N", 0.5, 0.3333, 0.3522], ["N", 0.6667, 0.6667, 0.3522], ["N", 0.8333, 1.0, 0.3522], ["N", 0.6667, 0.1667, 0.3522], ["N", 0.8333, 0.5, 0.3522], ["N", 0.0, 0.8333, 0.3522], ["N", 1.0, 0.3333, 0.3522], ["H", 0.3333, 1.0, 0.3311], ["H", 0.1667, 0.1667, 0.3311], ["H", 0.3333, 0.5, 0.3311], ["H", 0.5, 0.8333, 0.3311], ["H", 0.6667, 0.6667, 0.3311], ["H", 0.6667, 0.1667, 0.3311], ["H", 0.8333, 0.5, 0.3311], ["H", 0.0, 0.8333, 0.3311], ["H", 1.0, 0.3333, 0.3311], ["Ga", 0.9979, 0.5028, 0.0076], ["Ga", 0.1663, 0.8339, 0.0011], ["Ga", 0.9985, 0.9953, 0.9959], ["Ga", 0.158, 0.3314, 0.999], ["Ga", 0.3338, 0.6585, 0.9998], ["Ga", 0.3311, 0.1675, 0.9998], ["Ga", 0.5093, 0.494, 0.9973], ["Ga", 0.6613, 0.8268, 0.9962], ["Ga", 0.4957, 0.9974, 0.9986], ["Ga", 0.6707, 0.3289, 0.9975], ["Ga", 0.8356, 0.6681, 0.9986], ["Ga", 0.8294, 0.1614, 0.0069], ["N", 0.1693, 0.6649, 0.0139], ["N", 0.3324, 0.0015, 0.0135], ["N", 0.1613, 0.1653, 0.0121], ["N", 0.3345, 0.4912, 0.0118], ["N", 0.4967, 0.8308, 0.0124], ["N", 0.5042, 0.3289, 0.0127], ["N", 0.6679, 0.6649, 0.0125], ["N", 0.832, 0.995, 0.012], ["N", 0.6625, 0.1605, 0.0138], ["N", 0.8301, 0.4992, 0.0139], ["N", 0.9995, 0.8337, 0.0133], ["N", 0.9955, 0.3333, 0.015], ["Ga", 0.1695, 0.6688, 0.0545], ["Ga", 0.3339, 0.0011, 0.0534], ["Ga", 0.1656, 0.1655, 0.0527], ["Ga", 0.3346, 0.4986, 0.0526], ["Ga", 0.5005, 0.8338, 0.0527], ["Ga", 0.5004, 0.3333, 0.0528], ["Ga", 0.6664, 0.6663, 0.0526], ["Ga", 0.8331, 0.9961, 0.0533], ["Ga", 0.6637, 0.1659, 0.0542], ["Ga", 0.8303, 0.5002, 0.0542], ["Ga", 0.9994, 0.8336, 0.0532], ["Ga", 0.001, 0.3332, 0.0556], ["N", 0.0, 0.5, 0.067], ["N", 0.1667, 0.8333, 0.067], ["N", 0.0, 0.0, 0.067], ["N", 0.1667, 0.3333, 0.067], ["N", 0.3333, 0.6667, 0.067], ["N", 0.3333, 0.1667, 0.067], ["N", 0.5, 0.5, 0.067], ["N", 0.6667, 0.8333, 0.067], ["N", 0.5, 0.0, 0.067], ["N", 0.6667, 0.3333, 0.067], ["N", 0.8333, 0.6667, 0.067], ["N", 0.8333, 0.1667, 0.067], ["Ga", 0.0, 0.5, 0.1074], ["Ga", 0.1667, 0.8333, 0.1074], ["Ga", 0.0, 0.0, 0.1074], ["Ga", 0.1667, 0.3333, 0.1074], ["Ga", 0.3333, 0.6667, 0.1074], ["Ga", 0.3333, 0.1667, 0.1074], ["Ga", 0.5, 0.5, 0.1074], ["Ga", 0.6667, 0.8333, 0.1074], ["Ga", 0.5, 0.0, 0.1074], ["Ga", 0.6667, 0.3333, 0.1074], ["Ga", 0.8333, 0.6667, 0.1074], ["Ga", 0.8333, 0.1667, 0.1074], ["N", 0.1667, 0.6667, 0.1207], ["N", 0.3333, 1.0, 0.1207], ["N", 0.1667, 0.1667, 0.1207], ["N", 0.3333, 0.5, 0.1207], ["N", 0.5, 0.8333, 0.1207], ["N", 0.5, 0.3333, 0.1207], ["N", 0.6667, 0.6667, 0.1207], ["N", 0.8333, 1.0, 0.1207], ["N", 0.6667, 0.1667, 0.1207], ["N", 0.8333, 0.5, 0.1207], ["N", 0.0, 0.8333, 0.1207], ["N", 1.0, 0.3333, 0.1207], ["Ga", 0.1667, 0.6667, 0.1612], ["Ga", 0.3333, 1.0, 0.1612], ["Ga", 0.1667, 0.1667, 0.1612], ["Ga", 0.3333, 0.5, 0.1612], ["Ga", 0.5, 0.8333, 0.1612], ["Ga", 0.5, 0.3333, 0.1612], ["Ga", 0.6667, 0.6667, 0.1612], ["Ga", 0.8333, 1.0, 0.1612], ["Ga", 0.6667, 0.1667, 0.1612], ["Ga", 0.8333, 0.5, 0.1612], ["Ga", 0.0, 0.8333, 0.1612], ["Ga", 1.0, 0.3333, 0.1612], ["N", 0.0, 0.5, 0.1744], ["N", 0.1667, 0.8333, 0.1744], ["N", 0.0, 0.0, 0.1744], ["N", 0.1667, 0.3333, 0.1744], ["N", 0.3333, 0.6667, 0.1744], ["N", 0.3333, 0.1667, 0.1744], ["N", 0.5, 0.5, 0.1744], ["N", 0.6667, 0.8333, 0.1744], ["N", 0.5, 0.0, 0.1744], ["N", 0.6667, 0.3333, 0.1744], ["N", 0.8333, 0.6667, 0.1744], ["N", 0.8333, 0.1667, 0.1744], ["Ga", 0.0, 0.5, 0.2149], ["Ga", 0.1667, 0.8333, 0.2149], ["Ga", 0.0, 0.0, 0.2149], ["Ga", 0.1667, 0.3333, 0.2149], ["Ga", 0.3333, 0.6667, 0.2149], ["Ga", 0.3333, 0.1667, 0.2149], ["Ga", 0.5, 0.5, 0.2149], ["Ga", 0.6667, 0.8333, 0.2149], ["Ga", 0.5, 0.0, 0.2149], ["Ga", 0.6667, 0.3333, 0.2149], ["Ga", 0.8333, 0.6667, 0.2149], ["Ga", 0.8333, 0.1667, 0.2149], ["N", 0.1667, 0.6667, 0.2281], ["N", 0.3333, 1.0, 0.2281], ["N", 0.1667, 0.1667, 0.2281], ["N", 0.3333, 0.5, 0.2281], ["N", 0.5, 0.8333, 0.2281], ["N", 0.5, 0.3333, 0.2281], ["N", 0.6667, 0.6667, 0.2281], ["N", 0.8333, 1.0, 0.2281], ["N", 0.6667, 0.1667, 0.2281], ["N", 0.8333, 0.5, 0.2281], ["N", 0.0, 0.8333, 0.2281], ["N", 1.0, 0.3333, 0.2281], ["H", 0.3333, 1.0, 0.2492], ["H", 0.1667, 0.1667, 0.2492], ["H", 0.3333, 0.5, 0.2492], ["H", 0.5, 0.8333, 0.2492], ["H", 0.6667, 0.6667, 0.2492], ["H", 0.6667, 0.1667, 0.2492], ["H", 0.8333, 0.5, 0.2492], ["H", 0.0, 0.8333, 0.2492], ["H", 1.0, 0.3333, 0.2492], ["O", 0.004, 0.5101, 0.6163], ["O", 0.3822, 0.0517, 0.7983], ["O", 0.1683, 0.9932, 0.6675], ["O", 0.4588, 0.7923, 0.9081], ["In", 0.8847, 0.8708, 0.7576], ["O", 0.8362, 0.6785, 0.6165], ["O", 0.336, 0.0408, 0.9059], ["O", 0.0839, 0.9041, 0.7625], ["N", 0.824, 0.1456, 0.9159], ["N", 0.6743, 0.1533, 0.7523], ["N", 0.1087, 0.9749, 0.8455], ["Lu", 0.2216, 0.5967, 0.8245], ["In", 0.9589, 0.1288, 0.8848], ["O", 0.6022, 0.3299, 0.9025], ["In", 0.0057, 0.8448, 0.6399], ["N", 0.7394, 0.7263, 0.731], ["In", 0.0381, 0.0804, 0.8179], ["In", 0.6702, 0.6729, 0.6435], ["N", 0.511, 0.5577, 0.895], ["In", 0.2529, 0.1198, 0.8758], ["O", 0.4916, 0.4764, 0.7223], ["In", 0.5395, 0.6857, 0.7134], ["Lu", 0.9987, 0.3374, 0.6386], ["O", 0.8954, 0.4392, 0.9164], ["In", 0.8056, 0.9552, 0.9356], ["N", 0.8224, 0.505, 0.7703], ["O", 0.3764, 0.3038, 0.8533], ["O", 0.67, 0.8405, 0.6207], ["O", 0.6382, 0.8597, 0.846], ["O", 0.4723, 0.311, 0.7682], ["O", 0.5121, 0.6812, 0.6697], ["O", 0.7069, 0.157, 0.8127], ["O", 0.0043, 0.6857, 0.8459], ["O", 0.1571, 0.4999, 0.6679], ["O", 0.1707, 0.8189, 0.9641], ["N", 0.3234, 0.8139, 0.8423], ["O", 0.3717, 0.5289, 0.8339], ["In", 0.9135, 0.2922, 0.8277], ["In", 0.2012, 0.8787, 0.8216], ["Lu", 0.7404, 0.5047, 0.9321], ["Lu", 0.5785, 0.2257, 0.7904], ["In", 0.2047, 0.8899, 0.7019], ["O", 0.1776, 0.8492, 0.6168], ["O", 0.2103, 0.2131, 0.7914], ["In", 0.7435, 0.045, 0.7791], ["N", 0.4459, 0.8022, 0.7268], ["O", 0.1764, 0.344, 0.6181], ["N", 0.3135, 0.3294, 0.6709], ["N", 0.6637, 0.3316, 0.6205], ["In", 0.6199, 0.7737, 0.8839], ["Lu", 0.4151, 0.394, 0.8093], ["O", 0.0853, 0.3097, 0.9631], ["O", 0.4749, 0.0059, 0.9608], ["O", 0.8461, 0.8331, 0.6688], ["O", 0.2805, 0.533, 0.7813], ["Lu", 0.8337, 0.5236, 0.8224], ["In", 0.4961, 0.8412, 0.6471], ["In", 0.3783, 0.7371, 0.7672], ["In", 0.8721, 0.346, 0.7541], ["In", 0.3392, 0.5085, 0.6461], ["In", 0.1683, 0.1689, 0.6429], ["In", 0.1344, 0.3099, 0.6991], ["N", 0.7045, 0.3192, 0.9599], ["O", 0.6058, 0.3764, 0.8225], ["O", 0.8872, 0.6684, 0.903], ["In", 0.8351, 0.6781, 0.6978], ["N", 0.0292, 0.7027, 0.7168], ["N", 0.175, 0.2277, 0.9002], ["O", 0.001, 0.1848, 0.6679], ["In", 0.8875, 0.3026, 0.9462], ["O", 0.8583, 0.3585, 0.668], ["O", 0.5032, 0.0064, 0.62], ["N", 0.847, 0.9358, 0.7952], ["O", 0.6541, 0.0113, 0.6703], ["N", 0.9971, 0.9865, 0.9565], ["In", 0.6684, 0.1821, 0.6478], ["In", 0.3909, 0.2672, 0.7075], ["In", 0.0322, 0.6838, 0.7608], ["O", 0.0031, 0.4855, 0.81], ["O", 0.833, 0.3896, 0.8578], ["In", 0.36, 0.8824, 0.8832], ["O", 0.0083, 0.6709, 0.6614], ["Lu", 0.0203, 0.5782, 0.8838], ["O", 0.5017, 0.5058, 0.6194], ["Lu", 0.5397, 0.9667, 0.8319], ["N", 0.6388, 0.8117, 0.9583], ["O", 0.5437, 0.4929, 0.9597], ["In", 0.7271, 0.2392, 0.8892], ["O", 0.3411, 0.1785, 0.6189], ["O", 0.1607, 0.5213, 0.8671], ["O", 0.5761, 0.5842, 0.7886], ["O", 0.5507, 0.8585, 0.7928], ["O", 0.2041, 0.7453, 0.7867], ["N", 0.0524, 0.4018, 0.7277], ["Lu", 0.0256, 0.8133, 0.9352], ["Lu", 0.2867, 0.4304, 0.8728], ["In", 0.5315, 0.022, 0.7219], ["N", 0.9988, 0.0122, 0.6204], ["In", 0.2784, 0.1006, 0.7639], ["O", 0.736, 0.6476, 0.8439], ["In", 0.6603, 0.7518, 0.8139], ["O", 0.826, 0.1607, 0.6197], ["N", 0.6896, 0.5251, 0.6691], ["In", 0.8292, 0.5056, 0.6402], ["Lu", 0.1519, 0.3388, 0.7634], ["O", 0.5641, 0.0631, 0.8711], ["N", 0.3447, 0.6727, 0.6213], ["Lu", 0.0141, 0.5143, 0.6953], ["O", 0.3305, 0.1889, 0.9617], ["In", 0.5113, 0.3502, 0.6464], ["In", 0.9191, 0.8, 0.8667], ["Lu", 0.4855, 0.6239, 0.9384], ["In", 0.1774, 0.6804, 0.6392], ["N", 0.0345, 0.2232, 0.8462], ["In", 0.5832, 0.4492, 0.8678], ["O", 0.3223, 0.6356, 0.9619], ["O", 0.1739, 0.7553, 0.9093], ["Lu", 0.4823, 0.1753, 0.9376], ["O", 0.2006, 0.2258, 0.7311], ["N", 0.8445, 0.9057, 0.8933], ["O", 0.9481, 0.2387, 0.7809], ["O", 0.3192, 0.8457, 0.6685], ["N", 0.3596, 0.0689, 0.7242], ["O", 0.8675, 0.6632, 0.9616], ["In", 0.3423, 0.0165, 0.6431], ["Lu", 0.3315, 0.808, 0.9417], ["In", 0.1549, 0.1835, 0.9418], ["In", 0.6395, 0.5172, 0.7545], ["Lu", 0.8316, 0.002, 0.6496], ["O", 0.4938, 0.1774, 0.6698]]}, "definitions": "The barrier for holes is the channel's valence edge less the insulator's, and that for electrons is the insulator's conduction edge less the channel's. By our own rule, the glass's valence edge passes over one filled level for every 20 anions, which in oxides usually puts it 0.2 to 0.7 eV under the highest, and with nitrogen can put it further. Its conduction edge passes over up to as many empty levels that are spread over fewer than ten atoms.", "run_times": ["r²SCAN and HSE06 on the channel's crystal (4 atoms): 11 s on 16 vCPUs (Intel Xeon).", "melt, quench and vibrations of the glass with PET-MAD, 6 runs (115 atoms): 1,849 to 3,394 s each on 4 vCPUs (AMD EPYC).", "r²SCAN relaxation of the glass in the DFT code, 6 runs (115 atoms): 380 to 664 s each on 16 vCPUs (AMD EPYC, Intel Xeon).", "levels of the glass in the DFT code, once with HSE06 and twice with dielectric-dependent PBE0, 6 runs (115 atoms): 629 to 1,023 s each on 16 vCPUs (AMD EPYC, Intel Xeon).", "melt and quench of the insulator on the channel with PET-MAD, 10 runs (298 atoms): 727 to 1,583 s each on 16 vCPUs (AMD EPYC, Intel Xeon).", "r²SCAN relaxation of the stack in the DFT code, 10 runs (388 atoms): 654 to 1,577 s each on 16 vCPUs (AMD EPYC, Intel Xeon)."]}